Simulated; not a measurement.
{"formula": "LaScPt", "space_group": "P4/nmm", "property": "electric field gradients and quadrupole couplings", "method": {"name": "r²SCAN", "program": "dft", "known_error": "These runs use's own PAW data, which differ from the ground state's."}, "notes": ["The gradients are for atoms at rest. Vzz is the tensor's principal value of largest size. A coupling is the size of eQVzz/h, for the isotope's tabulated quadrupole moment Q (Stone, IAEA, INDC(NDS)-0833, 2021).", "Spin–orbit coupling is left out, which can move the gradients at and beside Pt. In our tests it moved some heavy elements' by next to nothing, and Bi's in Bi₂Se₃ by over half.", "We haven't compared a gradient at Pt with measurement, so the known error doesn't cover it."], "caution": "Some of these results are doubtful; see the notes after them.", "values": {"sites": {"La": {"Vzz_1e21_V_per_m2": 4.13, "asymmetry": 0.0, "isotope": "139La", "quadrupole_coupling_size_MHz": 20.6, "highest_NQR_line_MHz": 4.41}, "Sc": {"Vzz_1e21_V_per_m2": 2.04, "asymmetry": 0.0, "isotope": "45Sc", "quadrupole_coupling_size_MHz": 10.9, "highest_NQR_line_MHz": 2.33}, "Pt": {"Vzz_1e21_V_per_m2": 20.2, "asymmetry": 0.0, "Vzz_axis": "along c (towards a neighbouring La)"}}}, "structure": {"origin_choice": 2, "cell": {"a": 4.674, "c": 6.846}, "sites": [["La", "2c", 0.25, 0.25, 0.3778], ["Sc", "2a", 0.75, 0.25, 0], ["Pt", "2c", 0.25, 0.25, 0.7925]], "relaxed_in": "r²SCAN", "starting_structure": "a calculated one from the Alexandria database"}, "ground_state": {"method": "r²SCAN", "program": "dft", "energy_above_hull_meV_per_atom": 0, "magnetic_order": "none"}, "notes_on_the_results": {"notes": ["By Löwdin's projections in the DFT code, Pt's d orbitals hold 8.96 electrons, and dxy + dx²−y² − (dxz + dyz)/2 − dz² is +0.03, with z along the axis of Vzz. These counts move charge from anions to cations, so they compare only between sites with like neighbours, and to about 0.03 electron. A positive imbalance makes Vzz more positive, but uneven p orbitals, which aren't counted, often outweigh it.", "The gradient at Pt is what is left of large parts that cancel.", "At La and Sc, a coarser mesh of k-points may change the gradient by up to a quarter, or by 0.04 × 10²¹ V/m² where it is small.", "The remaining notes are on the crystal's structure and ground state.", "The crystal's relaxation began in space group C2/m with 6 atoms in the primitive cell, and ended within 0.03 Å of the higher symmetry of space group P4/nmm."]}, "run_times": {"this_property": ["r²SCAN single point with electric field gradients (6 atoms, 2,592 k-points): 5.3 min on 4 vCPUs (Intel Xeon).", "r²SCAN single point with electric field gradients on a coarser k-mesh as a check (6 atoms, 1,200 k-points): 73 s on 4 vCPUs (Intel Xeon).", "r²SCAN single point (6 atoms, 576 k-points): 38 s on 4 vCPUs (AMD EPYC).", "Together these used 29 vCPU-minutes."]}}